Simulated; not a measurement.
{"formula": "Ca3GaN3", "space_group": "Cmcm", "property": "Bader charges", "method": {"name": "r²SCAN, with Bader's analysis of the density", "program": "our DFT code", "known_error": "In our tests on over 100 crystals, our DFT code's and VASP's mean charges of an element differed by 0.01 e in the median, and by about 0.3 e at most, in perchlorates, where our DFT code's match a calculation with all the electrons."}, "notes": ["A Bader charge is not an oxidation state: in a salt it's usually smaller, and in an alloy it also counts how the atoms share the space.", "Our own script averages the atoms' charges, and gives any maximum of the density on a bond between two like atoms of a non-metal or metalloid to those atoms."], "caution": "The crystal's structure or ground state is in some doubt; see the notes after the results.", "values": {"mean_charges_e": {"Ca": 1.44, "Ga": 1.1, "N": -1.81}, "mean_basin_volumes_Å3": {"Ca": 13.2, "Ga": 16.2, "N": 18.4}}, "structure": {"cell": {"a": 8.591, "b": 10.333, "c": 5}, "sites": [["Ca", "4c", 0, 0.1031, 0.25], ["Ca", "8g", 0.2305, 0.381, 0.25], ["Ga", "4c", 0, 0.6916, 0.25], ["N", "4c", 0, 0.8807, 0.25], ["N", "8g", 0.2047, 0.627, 0.25]], "relaxed_in": "r²SCAN", "starting_structure": "a calculated one from the Open Quantum Materials Database"}, "ground_state": {"method": "r²SCAN", "program": "our DFT code", "energy_above_hull_meV_per_atom": 41, "magnetic_order": "none"}, "notes_on_the_results": {"notes": ["The remaining notes are on the crystal's structure and ground state.", "The crystal lies 41 meV per atom above another structure of this formula, one from the Materials Project in space group P6_3/m.", "At its size, the gap in r²SCAN is typically 20 to 40% too narrow, by our tests, and can be under half the real one."]}, "run_times": {"this_property": ["Our DFT code, r²SCAN single point with Bader charges (14 atoms, 192 k-points): 21 s on 4 vCPUs (AMD EPYC)."]}}